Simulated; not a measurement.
{"formula": "La3CoSn", "space_group": "P-1", "property": "magnetic ground state among collinear orders", "method": {"name": "r²SCAN", "program": "dft", "known_error": "On metals of V to Ni other than oxides and halides in our tests, it told rightly whether a magnet has a net moment or is an antiferromagnet in 82 of 96, made strong magnets' net moments 14% too large on average, and gave moments to 13 of 22 that have no magnetic order. Its competing phases and elements may have used any of our builds. Put on one zero, their energies agreed within 0.13 meV per atom in nine of ten, but about one magnetic run in fifty ended in another state."}, "notes": ["The values leave out spin–orbit coupling.", "r²SCAN puts the magnetic metals Cr, Fe and Co too low in energy beside many of their compounds, so one that has been made can seem unstable, most of all where that element is among its competing phases."], "caution": "Some of these results are doubtful; see the notes after them.", "structure": {"cell": {"a": 6.159, "b": 6.959, "c": 7.249, "alpha": 107.98, "beta": 100.1, "gamma": 92.47}, "sites": [["La", "2i", 0.1746, 0.3858, 0.156], ["La", "2i", 0.2945, 0.3, 0.66], ["La", "2i", 0.3129, 0.854, 0.7673], ["Co", "2i", 0.438, 0.6897, 0.0094], ["Sn", "2i", 0.1898, 0.9027, 0.25]], "relaxed_in": "r²SCAN", "starting_structure": "a calculated one from the Alexandria database"}, "values": {"magnetic_order": "none", "kind_of_order_is_decided_in_this_method": true, "net_moment_μB_per_formula_unit": 0.0}, "ground_state": {"method": "r²SCAN", "program": "dft", "energy_above_hull_meV_per_atom": 67}, "notes_on_the_results": {"notes": ["Another structure of this formula, one from Alexandria in space group Pm-3m, lies 38 meV per atom below the crystal.", "No lower state came from starting with parallel or opposed spins. The first, coarse run had moments, which died in the relaxation."]}}